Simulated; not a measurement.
{"film": "amorphous Ga–Zn oxide (Ga:Zn = 1:5)", "defect": "one H in an oxygen vacancy", "method": "Plane-wave PAW DFT in VASP 6.6.1, with the potentials In_d, Ga_d_GW, Zn, O and H, at 450 eV, in a periodic amorphous cell of about 72 metal atoms, made self-consistent at the one k-point (¼, ¼, ¼). Each run begins with a rough one in PBEsol, which in a charged cell gives a BRMIX warning, as it starts from neutral atoms. Every run is a single point at a structure that r²SCAN relaxed in our DFT code, in a cell that a learned potential had quenched. A defect's structure is a minimum from a search about one site. It needn't be the lowest there, nor its charge the stable one. The cell has one defect for about 100 O, and a uniform background cancels any charge. Its O are matched to the perfect film's by the least movement, which also names any vacant site, and a distance from the defect is from the nearest of that site and its H. r²SCAN and LAK are meta-GGAs, and HSE06 is a screened hybrid. A shift is a core electron's binding energy, as XPS sees it, less its element's mean in the perfect cell. An initial-state shift has no hole, and is that of the depth of r²SCAN's 1s level, for the metals too. A shift with the hole comes from the cost in total energy of taking an electron from one atom's O 1s, In 3d, Ga 2p or Zn 2p shell and out of the cell, while the valence electrons relax, without spin, and the atoms and the other core electrons are held. That cost less the 1s level's depth is set against its mean over eight O, or two atoms of that metal, drawn at random from the perfect cell, and the difference is added to the initial-state shift. A defect's cell is aligned with the perfect one on the levels of the half of the atoms that lie furthest from the defect. The atoms described are any hydroxyl's O, the nearest metal to any H on metal and, where electrons are trapped, the nearby metal or pair of metals whose spheres gain most s electrons in r²SCAN. Beside an H, those must also match the metals that hold the electrons in our DFT code. If that leaves no O or no metal, the most changed one is added, which is that within 4 Å whose 1s level the defect moves most, up or down. In, Ga and Zn count as bonded to O within 2.65, 2.35 and 2.5 Å, and to H within 2.45, 2.2 and 2.25, and H to O within 1.3.", "film's_making": "The film is modelled by 7 cubic, periodic and stoichiometric cells of 150 atoms, with no surface and no hydrogen of their own. A learned potential cooled each from a melt, at 30 K/ps from 1,900 to 700 K, at no pressure. Most compositions were cooled more slowly, but those like this one then tend to crystallise. 1 more of this film's cells was dropped for beginning to crystallise. r²SCAN relaxed the cells to zero pressure, though a cube keeps a shear stress of about 1 GPa, and aged them: it put a vacancy (neutral, and +2) or a proton at each O, or a hydride beside each metal atom, relaxed, undid that and relaxed again, and kept any form that was over 0.04 eV lower with no O–O or metal–metal bond. A wider search can still find lower ones. A sputtered or ALD film isn't made so, and its structure may differ.", "known_errors": "An initial-state shift can have the wrong sign beside a defect: in our first 450 or so defects, r²SCAN's hole added 0.4 to 1.0 eV at a hydroxyl, and took 0.3 to 1.0 eV from a metal with trapped electrons, 0.2 ± 0.1 from a hydride's metal and 0.1 ± 0.2 from an O beside a vacancy. Beside a charged defect that was alone, with no free carriers, the shifts would be roughly 0.2 eV higher for each positive charge and lower for each negative one, which can be 100% of them, and that isn't added. The few drawn atoms leave the zero of the shifts with a hole unsure by about 0.04 eV, or 8% of a shift of 0.5 eV. In five defects' cells, a cutoff of 600 eV or four k-points moved r²SCAN's shifts by at most 0.01 eV, or 2% of their mean size. Between gases, such shifts were within about 5% of those of PySCF with all electrons, though each metal had only two or three gases. No larger cell was tried, and no second code has repeated a film.", "lab_check": "Against hydroxyls' measured O 1s shifts in eight crystalline hydroxides and oxyhydroxides, r²SCAN's were 14% (0.16 eV) off on average, mostly too small, which passes our bar of 25%. LAK's and HSE06's were 12% off. In amorphous InGaZnO₄, ZnGa₂O₄ and ZnAl₂O₄, seven separations of O 1s from a metal's line, less the same in that metal's own oxide, were 92% (0.23 eV) off in r²SCAN, which misses that bar, though the sources themselves scatter by 0.1 to 0.3 eV. The shifts of metal–metal bonds in GaSe and InSe had the right sign and were 33% too small, but are too few for a test. No shift at a vacancy or a hydride was checked.", "series": "XPS shifts: single H atoms in oxygen vacancies in amorphous Ga–Zn oxide (Ga:Zn = 1:5)", "cell": {"name": "cell 4, site 130", "atoms_with_no_defect": "Ga12 Zn60 O78", "side_Å": 12.46, "film's_density_g/cm³": 5.27}, "charge": "+1", "hydrogen_is": "H on metal", "metals_about_the_vacant_site_in_the_perfect_film": "GaZn3", "atoms_within_4_Å_of_the_defect_or_described_below,_by_their_numbers_in_this_cell,_xyz_in_Å": "the vacant site: 0.71 0.13 0.38; H 149: 0.00 0.00 0.00; Ga 6: -0.28 -1.19 1.04; Zn 18: 1.14 -0.26 -1.53; O 81: 1.31 -1.54 1.88; Zn 52: 3.03 -0.76 0.77; O 106: 3.00 0.39 -0.85; Zn 70: 0.31 2.78 0.98; O 131: 0.47 -1.89 -2.05; O 134: -1.48 2.47 0.37; O 119: -1.17 -2.70 0.48; O 114: -1.54 -0.99 2.39; O 100: 1.14 1.41 -2.45; O 82: 0.27 2.16 2.83; Ga 8: 2.44 2.20 -1.37; O 109: 2.00 3.09 0.15; O 74: 3.44 -0.17 2.54; Zn 17: -3.02 0.04 1.83; O 87: 2.89 -2.66 -0.06; Ga 11: 2.27 -1.30 3.53; Ga 0: -2.24 3.05 -1.19", "atoms": [{"line": "O 1s of atom 106", "is": "the most changed O within 4 Å", "neighbours_(and_how_many_O_each_metal_has)": "Ga at 1.97 Å (4 O), Zn at 1.98 Å (3 O), Zn at 1.99 Å (4 O), Zn at 2.09 Å (3 O)", "from_the_defect_Å": 2.62, "in_the_perfect_film": "Ga at 1.89 Å (4 O), Zn at 1.90 Å (3 O), Zn at 1.96 Å (4 O), Zn at 2.46 Å (4 O)", "moved_from_there_Å": 0.27, "initial-state_shift_in_r²SCAN_eV": 0.89, "of_which_the_change_from_the_perfect_film_eV": 0.71, "shift_with_the_hole_eV": {"r²SCAN": 0.84, "LAK": 0.86, "HSE06": 0.91}}, {"line": "Ga 2p of atom 6", "is": "the nearest metal to an H on metal", "neighbours": "O at 1.83, 1.84 and 1.86 Å; H at 1.60 Å; nearest metal Zn at 2.89 Å", "from_the_defect_Å": 1.6, "in_the_perfect_film": "O at 1.83, 1.84, 1.85 and 1.86 Å; nearest metal Zn at 2.84 Å", "moved_from_there_Å": 0.25, "initial-state_shift_in_r²SCAN_eV": 0.56, "of_which_the_change_from_the_perfect_film_eV": 0.33, "shift_with_the_hole_eV": {"r²SCAN": 0.44, "LAK": 0.43, "HSE06": 0.45}}], "other_atoms_within_4_Å": {"columns": "the atom (and its neighbours), its distance from the defect in Å, its initial-state shift in r²SCAN, and the change in that from the perfect film, in eV", "rows": ["Zn 18 (3 O and 1 H, was 4 O) 1.93 0.96 0.56", "O 81 (Ga2Zn2, was Ga2Zn) 2.33 0.24 0.34", "Zn 52 (4 O) 2.52 0.56 0.30", "Zn 70 (3 O, was 4 O) 2.74 0.49 0.71", "O 131 (Zn3) 2.82 -0.13 0.06", "O 134 (GaZn2) 2.91 0.22 0.15", "O 119 (Ga2Zn) 2.98 0.12 0.02", "O 114 (GaZn3) 3.01 0.40 0.10", "O 100 (Ga2Zn) 3.05 0.28 0.15", "O 82 (Zn4) 3.22 0.00 0.07", "Ga 8 (4 O) 3.22 0.33 0.39", "O 109 (GaZn2) 3.24 0.20 0.36", "O 74 (GaZn2) 3.50 -0.33 -0.25", "Zn 17 (3 O) 3.53 0.72 0.07", "O 87 (Zn4) 3.57 0.30 -0.09", "Ga 11 (5 O, was 4 O) 3.79 0.25 0.15", "Ga 0 (4 O) 3.97 -0.18 -0.04"]}, "initial-state_shifts_in_r²SCAN_of_the_cell's_77_O": {"mean_change_from_the_perfect_film_of_the_11_within_4_Å_eV": 0.15, "greatest_eV": {"here": 0.89, "at_the_same_sites_in_the_perfect_film": 0.91}, "number_over_+0.8_eV": {"here": 1, "at_the_same_sites_in_the_perfect_film": 1}}, "rough_addition_to_the_shifts_beside_the_defect_if_it_were_alone,_with_no_background_or_free_carriers,_as_a_point_charge_in_the_film's_calculated_static_permittivity_eV": 0.24, "mean_seconds_for_one_hole_on_16_vCPUs,_with_the_last_two_starting_from_r²SCAN's_orbitals": {"the start in PBEsol": 200, "r²SCAN": 211, "LAK": 250, "HSE06": 2042}, "run_times": ["r²SCAN ground state, with core levels and field gradients, in VASP, 2 runs (150 atoms): 405 to 489 s each on 16 vCPUs (AMD EPYC, Intel Xeon).", "single points with a core hole in r²SCAN, then LAK, then HSE06, in VASP, 2 runs (150 atoms): 2,621 to 2,788 s each on 16 vCPUs (AMD EPYC, Intel Xeon).", "LAK ground state, with core levels and field gradients, in VASP (150 atoms): 564 s on 16 vCPUs (AMD EPYC).", "HSE06 ground state, with core levels and field gradients, in VASP (150 atoms): 2,243 s on 16 vCPUs (Intel Xeon)."]}